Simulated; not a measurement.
{"fragment": "CHC(O)O", "formula": "C2HO2", "face": "Rh(111)", "about": "Part of a network of reactions for the thermal atomic layer deposition of Rh on itself. The slab was cut from the crystal at rev-vdW-DF2's lattice (a = 3.811 Å), and is 6.6 Å thick, with its lowest 50% of atoms held. In rev-vdW-DF2's tests of this slab with Cl, CO and an adatom, a finer k-mesh than the energies' moved an energy of adsorption by up to 0.01 eV (0.6%), a wider cell (where the site was the same) by 0.04 eV (2.1%), and more held layers by 0.06 eV (3.0%), where the percentages are of those energies' mean size. The clean slab has no moment in rev-vdW-DF2, but r²SCAN+rVV10 has a magnetic state that is 3 meV an atom lower, which isn't used.", "method": "Plane-wave PAW DFT. rev-vdW-DF2 made the structures and vibrations, from starts that learned potentials proposed, and r²SCAN+rVV10, optB88-vdW and RPBE are single points on those structures. optB88-vdW is close kin to rev-vdW-DF2, so their agreement shows little, and RPBE has no dispersion, so it binds large fragments too weakly. A star marks what is adsorbed. Each fragment is alone in its cell on a clean face, where a film that grows is crowded and rough. Energies are electronic, with no zero-point energy unless they say so. The slab is Rh64, with its lowest 32 atoms held, in a cell of 1.01 nm² by 22.5 Å, with a dipole correction. Its k-mesh is 2×2 shifted for structures and 3×3 shifted for energies, which are extrapolated from a Gaussian smearing of 0.2 eV. Each energy had a search for lower electronic states. rev-vdW-DF2's also tested for a magnet, and the other methods have spin only where it found one. Free molecules and solids were relaxed in rev-vdW-DF2 too, in cells and meshes of their own, and each method has one cutoff for them and the slab. Atoms count as bonded within 1.22 times the sum of their covalent radii plus 0.1 Å, and hollows of different stacking aren't told apart. Wavenumbers are with the slab held still, so by the reduced mass the stretch of a bond to one of its atoms is too low, by up to about half where that atom is much the lighter.", "search": "The learned potential PET-MAD relaxed 56 starts, which were made by docking it at random sites. It then tried 32 changes to the lowest. Another learned potential relaxed 96 more starts. DFT relaxed 2 of the proposed structures.", "known_errors": ["Against 9 binding energies of H, O and small molecules on Ru, Rh and Ir, derived from measurements, the mean absolute error was 0.33 eV (29% of the mean size) in rev-vdW-DF2, 0.49 (43%) in r²SCAN+rVV10, 0.33 (29%) in optB88-vdW and 0.29 (25%) in RPBE. In rev-vdW-DF2, all of them were too strong. RPBE's error is mostly that of NH₃ and two alkanes, which it binds too weakly or not at all. In rev-vdW-DF2, 7 differences between them of over 0.2 eV (0.61 on average) were 25% off, and 100% had the right sign. So rev-vdW-DF2 missed our pass mark (0.2 eV and 25%, with differences under 50% off and 85% right in sign). Trends between faces are barely tested. No measured case had a halogen, a precursor or a large ligand, or was on Mo or a compound.", "A random 75 early fragments were searched again, about three times as hard and from another seed. In rev-vdW-DF2 that found a state over 0.1 eV lower (3% of a mean formation energy) in 6 of them, by at most 0.8 eV. The larger ones among them had had about 50 to 65 starts on PET-MAD, where later ones have 112."], "formation_energy_eV": {"reaction": "2 CH4(g) + 2 H2O(g) → CHC(O)O* + 5.5 H2(g)", "rev-vdW-DF2": 3.09, "r²SCAN+rVV10": 3.34, "optB88-vdW": 3.0, "RPBE": 4.16, "range": "1.16 eV, 34% of their mean size (0.34 eV without RPBE)", "signs": "agree"}, "in_rev-vdW-DF2": {"bonded": "C to 2 Rh; O to 1 Rh", "bonds_to_the_slab_Å": {"C1–Rh(s)": [2.04, 2.04], "O4–Rh(s)": [2.0]}, "own_bonds_Å": {"C1–H2": 1.11, "C1–C3": 1.51, "C3–O4": 1.33, "C3–O5": 1.22}, "bader_charge_e": -0.69, "bader_charges_e": {"C1": -0.28, "H2": 0.06, "C3": 1.56, "O4": -0.98, "O5": -1.05}, "work_function_eV": {"clean": 5.43, "with_it": 6.34}, "d_band_centre_of_the_bonded_atoms_when_clean_eV": -1.77, "largest_move_of_a_slab_atom_Å": 0.09, "wavenumbers_cm-1": "50 96 117 303 325 339 587 643 669 754 845 1051 1129 1629 2851", "structure_Å": "C1 0.00 0.00 1.60; H2 0.00 -0.96 2.17; C3 -0.01 1.16 2.57; O4 -0.02 2.39 2.05; O5 -0.01 0.97 3.77; Rh(s) -1.35 0.19 0.09; Rh(s) 1.35 0.18 0.09; Rh(s) 0.00 2.58 0.06"}, "run_times": ["a search for a fragment's poses with the learned potential PET-MAD (69 atoms): 196 s on 16 vCPUs (AMD EPYC).", "relaxations with a learned potential, and not DFT (69 atoms): 16 s on one shared H100.", "rev-vdW-DF2 relaxation of a slab, 3 runs (64 to 69 atoms): 27 to 111 s each on 16 vCPUs (AMD EPYC).", "rev-vdW-DF2 single point on a slab, with a search for lower electronic states, 3 runs (64 to 69 atoms): 21 to 289 s each on 16 vCPUs (AMD EPYC).", "r²SCAN+rVV10 single point on a slab, with a search for lower electronic states, 2 runs (64 to 69 atoms): 103 to 119 s each on 16 vCPUs (AMD EPYC).", "optB88-vdW single point on a slab, with a search for lower electronic states, 2 runs (64 to 69 atoms): 43 to 52 s each on 16 vCPUs (AMD EPYC).", "RPBE single point on a slab, with a search for lower electronic states, 2 runs (64 to 69 atoms): 26 to 30 s each on 16 vCPUs (AMD EPYC).", "rev-vdW-DF2 force constants of an adsorbate by finite differences in the DFT code (69 atoms): 394 s on 16 vCPUs (AMD EPYC)."]}